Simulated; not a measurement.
{"formula": "Mn2TiO4", "space_group": "P4_322", "property": "electronic permittivity and Born charges", "method": {"name": "HSE06 perturbation theory, with the ions held, on the structure from r²SCAN+U (U = 1.7 eV on Mn and 1.4 eV on Ti), in its magnetic order", "program": "dft", "known_error": "In our tests of HSE06 on 15 magnetic insulators, beside four in which it gave no value or didn't finish, the electronic permittivity was typically 6% from the measured one, and no crystal's mean error was much over 10%, except in two compounds of Eu, whose values were 20 and 51% too high."}, "notes": ["The indices and the reflectance, at normal incidence, hold well below the gap and above the vibrations, and the polarisability is by Clausius and Mossotti's relation. A single permittivity is a mean over directions, and the single index and the reflectance follow from the mean electronic permittivity. The principal indices are listed lowest first, and the birefringence is their spread.", "Tensors have x along a and y in the plane of a and b, and a Born tensor is that of the atom at its site's listed position, with a row for each direction of the field. An element's sites are numbered in the structure's order.", "The structure's stability wasn't tested in HSE06.", "The remaining notes are on the crystal's structure and ground state.", "In our tests on oxides of divalent Mn or Ni, the gap in r²SCAN with a U was mostly too narrow, by up to 1.8 eV.", "r²SCAN+U can choose the wrong magnetic order, or give one to a crystal that really has none."], "caution": "Some of these results are doubtful; see the notes after them.", "values": {"electronic_permittivity": 4.57, "refractive_index": 2.14, "principal_refractive_indices": [2.133, 2.14, 2.14], "birefringence": 0.007, "reflectance_below_the_gap": 0.132, "electronic_polarisability_Å3_per_formula_unit": 10.6, "electronic_permittivity_tensor": [[4.58, 0, 0], [0, 4.58, 0], [0, 0, 4.55]], "born_charges_e": [{"site": "Mn1", "mean": 2.27, "tensor": [[2.89, 0, 0.56], [0, 1.7, 0], [0.47, 0, 2.21]]}, {"site": "Mn2", "mean": 2.44, "tensor": [[2.46, -0.15, -0.19], [-0.15, 2.46, 0.19], [0.07, -0.07, 2.4]]}, {"site": "Ti", "mean": 5.12, "tensor": [[5.39, 0, -0.92], [0, 4.8, 0], [-1.07, 0, 5.16]]}, {"site": "O1", "mean": -2.41, "tensor": [[-2.8, -0.72, 0.22], [-0.74, -2.59, 0.02], [0.23, -0.08, -1.83]]}, {"site": "O2", "mean": -2.5, "tensor": [[-2.15, 0.41, 0.27], [0.53, -2.3, -0.07], [0.25, -0.07, -3.06]]}]}, "structure": {"cell": {"a": 6.168, "c": 8.59}, "sites": [["Mn", "4a", 0, 0.2528, 0], ["Mn", "4c", 0.2512, 0.2512, 0.625], ["Ti", "4b", 0.5, 0.245, 0], ["O", "8d", 0.0354, 0.2716, 0.2538], ["O", "8d", 0.2702, 0.4845, 0.0209]], "relaxed_in": "r²SCAN+U (U = 1.7 eV on Mn and 1.4 eV on Ti)", "starting_structure": "a calculated one from the Materials Project"}, "ground_state": {"method": "r²SCAN+U", "program": "dft", "energy_above_hull_meV_per_atom": 0, "magnetic_order": "ferrimagnetic"}, "notes_on_the_results": {"notes": ["The field's k-mesh was a little too coarse. So HSE06's response is corrected by half of the change that PBEsol+U shows from that mesh to a converged one, since HSE06's electronic permittivity changed by about that share in our tests. Uncorrected, the mean electronic permittivity is 4.56."]}, "run_times": {"this_property": ["HSE06 single point (28 atoms, 18 k-points, spin-polarised): 71 s on 16 vCPUs (Intel Xeon).", "HSE06 DFPT permittivity and Born charges with their ground state (28 atoms, 18 k-points, spin-polarised): 23 min on 32 vCPUs (Intel Xeon).", "PBEsol+U single point, 2 runs (28 atoms, spin-polarised): 26 s (36 k-points) and 33 s (108 k-points) on 4 vCPUs.", "PBEsol+U single point with band energies, 2 runs (28 atoms, 108 k-points, spin-polarised): 57 s (bands at 3 k-points) and 1.8 min (bands at 42 k-points) on 4 vCPUs (Intel Xeon).", "PBEsol+U DFPT permittivity and Born charges with their ground state (28 atoms, 18 k-points, spin-polarised): 6.3 min on 4 vCPUs (AMD EPYC 9R45).", "PBEsol+U DFPT permittivity and Born charges with their ground state (28 atoms, 54 k-points, 192-point k-mesh for the field's response in a reduced basis, spin-polarised): 4.2 min on 32 vCPUs (AMD EPYC).", "Together these used 15 vCPU-hours."]}}